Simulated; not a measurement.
{"formula": "Sr2HfCl8", "space_group": "C2/m", "property": "spin–orbit splittings at the band edges", "method": {"name": "r²SCAN with spin–orbit coupling", "program": "dft", "known_error": "In our tests on 11 semiconductors with no atom heavier than tellurium, r²SCAN's split-off energies were typically 5% under the measured ones (in Carrier and Wei, arXiv:cond-mat/0403409), while its gaps are usually too narrow, and its spin splittings have had only one test against measurement (Sakano et al., arXiv:1205.3005)."}, "notes": ["The bands, and so the gap, were made self-consistent with spin–orbit coupling, with no atom moved.", "The crystal has an inversion, which with time reversal keeps every level twofold, so no band's spins are split.", "Coordinates of k are in the reciprocal axes of the conventional cell.", "The remaining notes are on the crystal's structure and ground state.", "The gap of a halide in r²SCAN+rVV10 is typically 25 to 35% too narrow, by our tests."], "structure": {"cell": {"a": 11.873, "b": 9.244, "c": 5.817, "beta": 101.15}, "sites": [["Sr", "4i", 0.3477, 0, 0.1678], ["Hf", "2a", 0, 0, 0], ["Cl", "4i", 0.1369, 0, 0.3648], ["Cl", "4i", 0.4059, 0, 0.7025], ["Cl", "8j", 0.1206, 0.1824, 0.8564]], "relaxed_in": "r²SCAN+rVV10", "starting_structure": "a calculated one from the Alexandria database"}, "values": {"r²SCAN_gap_without_the_coupling_eV": 4.2, "r²SCAN_gap_with_the_coupling_eV": 4.16, "valence_top_at": "near k = (0.96, 0, −0.51)", "conduction_bottom_at": "zone-boundary point k = (1, 0, 0)", "valence_spin_splitting_meV": 0, "valence_spin_splitting_coefficient_α_eV_Å": 0, "conduction_spin_splitting_meV": 0, "conduction_spin_splitting_coefficient_α_eV_Å": 0}, "ground_state": {"method": "r²SCAN+rVV10", "program": "dft", "energy_above_hull_meV_per_atom": 41, "magnetic_order": "none"}, "notes_on_the_results": {"notes": ["Without the coupling, neither edge is a threefold level that lies clear of the other bands, so no split-off energy is given."]}, "run_times": {"this_property": ["r²SCAN single point, 2 runs (11 atoms): 13 s (30 k-points) and 26 s (147 k-points) on 4 vCPUs (Intel Xeon).", "r²SCAN single point with band energies (11 atoms, 30 k-points, bands at 77 k-points): 16 s on 16 vCPUs (Intel Xeon).", "r²SCAN single point with band energies (11 atoms, 30 k-points, bands at 35 k-points): 25 s on 4 vCPUs (Intel Xeon).", "r²SCAN+SOC single point with band energies (11 atoms, 30 k-points, with a search for the band edges over many further k-points): 18 s on 16 vCPUs (Intel Xeon).", "Together these used 13 vCPU-minutes."]}}